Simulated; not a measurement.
{"formula": "K3Zn2F7", "space_group": "I4/mmm", "property": "surface energy and band edges", "of": {"face": "(1 0 0)", "termination": "K3Zn2F7, with K3Zn2F7 at 2.02 Å beneath it as cut"}, "method": {"name": "r²SCAN on a slab, with HSE06 for the band edges that are marked so", "program": "dft", "known_error": "In our tests on ten faces, ionisation energies were on average 0.4 eV off in HSE06 and 0.8 in r²SCAN, and up to 1.1 and 1.7 too low (MgO), and seven faces' affinities 0.3 and 0.4 eV off on average, and up to 0.9 and 1.2; the surface energy is untested."}, "notes": ["The band edges are the crystal's own, and leave out the face's states in the gap.", "The cut breaks 23.4 K–F (2.77 to 2.87 Å) and 4.7 Zn–F (2.03 Å) bonds per nm², for the two new faces together.", "The slab is bare and stoichiometric. A learned potential (PET-OMat) chose its cut and starting positions, from which r²SCAN relaxed it, with its middle held. A reconstruction may have been missed.", "The remaining notes are on the crystal's structure and ground state.", "The gap of a halide in r²SCAN is typically 25 to 35% too narrow, by our tests."], "caution": "Some of these results are doubtful; see the notes after them.", "structure": {"cell": {"a": 4.05, "c": 21.085}, "sites": [["K", "2a", 0, 0, 0], ["K", "4e", 0, 0, 0.1844], ["Zn", "4e", 0, 0, 0.4035], ["F", "2b", 0, 0, 0.5], ["F", "4e", 0, 0, 0.3083], ["F", "8g", 0, 0.5, 0.0949]], "relaxed_in": "r²SCAN", "starting_structure": "a measured one from the Crystallography Open Database", "slab": {"atoms": 108, "thickness_A": 18.2, "surface_cell": {"a": 4.05, "b": 21.09, "gamma": 90.0}}}, "values": {"surface_energy_J_per_m2": 0.47, "ionisation_energy_eV": 6.23, "electron_affinity_eV": 1.31, "ionisation_energy_hse06_eV": 7.53, "electron_affinity_hse06_eV": 0.9, "gap_at_face_eV": 4.64, "filled_surface_states_above_valence_top_eV": 0.17, "empty_surface_states_below_conduction_bottom_eV": 0.12, "tensile_surface_stress_averaged_over_directions_N_per_m": 0.8, "outer_atoms_move_out_from_slab_middle_A": {"F": {"least": -0.13, "greatest": 0.12}, "Zn": -0.04, "K": -0.17}}, "ground_state": {"method": "r²SCAN", "program": "dft", "energy_above_hull_meV_per_atom": 0, "magnetic_order": "none"}, "notes_on_the_results": {"notes": ["The lowest of the face's empty states lies only 1.42 eV under the vacuum level, and so may reach well outside the face."]}, "run_times": {"this_property": ["The learned potential PET-OMat, first guess at the structure, which DFT may not use (12 atoms): 11 s on 4 vCPUs (Intel Xeon).", "The learned potential PET-OMat, screening and relaxations of candidate slabs, 3 runs (at most 128 atoms): from 45 s (1 face) to 10 min (13 faces) on 16 vCPUs (AMD EPYC), summing to 12 min.", "r²SCAN relaxation in a fixed cell, 2 runs (16 k-points, cell with vacuum): 7 s (12 atoms, 3 steps) and 19 s (24 atoms, 2 steps) on 4 vCPUs.", "r²SCAN relaxation in a fixed cell, 6 runs (4 k-points, cell with vacuum): from 36 s (72 atoms, 5 steps) to 64 s (120 atoms, 5 steps) on 16 vCPUs (AMD EPYC), summing to 4.5 min.", "r²SCAN single point, 7 runs: from 4 s (12 atoms, 25 k-points, cell with vacuum) to 33 s (72 atoms, 3 k-points, cell with vacuum) on 4 vCPUs, summing to 97 s.", "r²SCAN single point, 8 runs (cell with vacuum): from 14 s (72 atoms, 4 k-points) to 80 s (120 atoms, 6 k-points) on 16 vCPUs (AMD EPYC), summing to 4.8 min.", "r²SCAN single point with band energies, 4 runs (cell with vacuum): from 9 s (24 atoms, 25 k-points, bands at 23 k-points) to 2.1 min (120 atoms, 6 k-points, bands at 17 k-points) on 16 vCPUs (AMD EPYC), summing to 5.5 min.", "r²SCAN single point with band energies (12 atoms, 49 k-points, bands at 1 k-point): 7 s on 4 vCPUs (AMD EPYC).", "HSE06 single point with band energies (12 atoms, 49 k-points, bands at 2 k-points): 10 s on 16 vCPUs (AMD EPYC).", "HSE06 single point, 4 runs (cell with vacuum): from 6 s (12 atoms, 9 k-points) to 2.1 min (72 atoms, 4 k-points) on 16 vCPUs (AMD EPYC), summing to 5.2 min.", "Together these used 8.8 vCPU-hours.", "These runs were for 4 cuts of its faces together."]}}